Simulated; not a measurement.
{"film": "phosphosilicate glass with one P to eight Si", "guest": "Cd", "method": "Plane-wave PAW DFT in our DFT code, at Γ, in fixed periodic cells with one added atom of the guest. Many starts were proposed by a learned potential, and r²SCAN found every structure here, with a cutoff of 330 eV, coarse grids and a held total spin. Energies are single points at those structures, with a free spin and the program's search for lower electronic states, in r²SCAN, r²SCAN+rVV10 and PBEsol at 570 eV, and in HSE06 and DD-PBE0 at 510 eV. (The cutoffs are smooth, and the program's warnings quote their upper ends, 10% higher.) Another method may prefer another site, spin or path than r²SCAN's. DD-PBE0 is PBE0 with 1/ε∞ of exact exchange, here 0.46. A full shell with a wide gap was tested for a magnetic state only in r²SCAN. There is no spin–orbit coupling, and no thermal or zero-point term. A cell's highest filled and lowest empty Kohn–Sham levels are given where they lie at the guest, shifted for its images, which can put them outside the gap.", "cells": "The film is modelled by 5 periodic cells, with no surface, which were chosen from 12 for a low energy and a wide gap. Each was built from chosen groups, with no dangling bond, by Wooten, Winer and Weaire's bond switching on our own rough springs, at a chosen 2.2 g/cm³, so its chemistry is assumed, and a deposited film has more defects. The learned potential PET-MAD-S 1.6 then relaxed each, with or without a brief anneal, and kept whichever of 50 or more local disturbances lowered it, and r²SCAN+rVV10 relaxed it to zero stress. This record uses 3 of them.", "check_against_measurements": "We found no measured energy of solution or charge level to check these against. Ten ions' bonds in silica, two silicate glasses and As₂Se₃ were a mean of 3.7% from those in X-ray absorption, and mostly too long, which missed our mark of 3%. The measured ions have compensating charges nearby, which these lack, and six are in a glass of another composition.", "known_errors": "Cells scatter by a median 0.14 eV, and in 10 trials another seed's first search moved the stablest energy by a mean of 0.15 eV (each about 6% of a typical one), and at worst by 0.65 eV. In cells four times as large, 9 energies at charge +1 moved by a mean of 0.02 eV (about 1%), 16 at +2 by 0.10 eV (2%), and 10 at higher charges by 0.25 eV (5%), and at worst by 0.53 eV. About a tenth of charged sites have a potential that is centred away from the guest, and can be further off. VASP's r²SCAN, at the same structures, differed from 21 energies of solution by a mean of 0.04 eV (1.5%). A search twice as hard found a site over 0.1 eV lower for 16 of 81 charges, and ended that much higher for 3. Real films have rarer and deeper sites, and other defects, than a few small cells do, and their density may differ.", "film_alone": {"atoms_in_a_cell": {"Si": 32, "P": 4, "O": 74}, "density_g_per_cm3": 2.31, "r²SCAN_permittivity_at_Γ_as_a_median_of_three_cells": {"static": 4.0, "optical": 2.19}, "gap_at_Γ_eV": {"r²SCAN": 6.0, "r²SCAN+rVV10": 5.88, "PBEsol": 5.3, "HSE06": 7.1, "DD-PBE0": 10.04}}, "definitions": "An energy of solution is that of moving one atom from its own crystal (hcp Cd, relaxed in each semilocal method on a dense mesh), or from the vacuum, to the lowest site found in a cell. Any electrons go to or from the middle of that method's gap. A real contact sets another Fermi level, and each eV higher adds the charge × 1 eV, so a negative energy needn't mean that the metal dissolves. A charge is the whole cell's, and needn't be the guest's oxidation state. Its images are corrected by Kumagai and Oba's scheme. Charges from 0 to +2 were tried. A learned potential relaxed over 100 starts in a cell, in its voids and its bonds, and at each charge r²SCAN relaxed the lowest few and some others. In cell 3 r²SCAN also started from low sites found there for Zn. The guest replaces no atom, so a slow reaction with the film could end lower. A charge has values only if r²SCAN leaves no loose electron, hole or spin in the film in at least half of the cells, though the film's own bonds may take up or give a pair of electrons. A level under 0 or over the gap lies in a band. Two of the film's atoms count as bonded up to 0.33 Å over their covalent radii's sum, unless both are Si, Ge, B or P and they share two or more N, O or C neighbours. A bond is listed as broken or made only if their distance also changes by over 0.5 Å, and a metal's contacts with metals, Si or Ge aren't listed.", "stablest_charge_at_mid-gap": {"r²SCAN": "0", "r²SCAN+rVV10": "0", "PBEsol": "0", "HSE06": "0", "DD-PBE0": "+1"}, "mean_charge_levels_over_the_valence_edge_eV": {"r²SCAN": {"+2/+1": 2.2, "+1/0": 2.6}, "r²SCAN+rVV10": {"+2/+1": 2.2, "+1/0": 2.62}, "PBEsol": {"+2/+1": 1.89, "+1/0": 2.18}, "HSE06": {"+2/+1": 3.05, "+1/0": 3.33}, "DD-PBE0": {"+2/+1": 4.95, "+1/0": 5.36}}, "methods_agree_on": {"the_stablest_charge": false, "the_sign_from_its_crystal": true, "the_sign_from_the_free_atom": false}, "by_charge": {"+1": {"mean_from_its_crystal_eV": {"r²SCAN": 1.41, "r²SCAN+rVV10": 1.27, "PBEsol": 1.68}, "mean_from_the_free_atom_eV": {"r²SCAN": 0.34, "r²SCAN+rVV10": -0.06, "PBEsol": 0.49, "HSE06": 0.46, "DD-PBE0": -0.08}, "r²SCAN_lowest_sites": {"cell 1": {"charge_correction_in_that_eV": 0.4, "film's_bonds_changed": "none", "neighbours_Å": "O 2.22", "guest's_Bader_charge_e": 0.86, "cell's_moment_μB": 1.0, "guest's_Hirshfeld_moment_μB": 0.65, "highest_filled_level": {"over_the_film's_valence_edge_eV": 1.7, "share_on_the_guest": 0.61}, "lowest_empty_level": {"over_the_film's_valence_edge_eV": 2.85, "share_on_the_guest": 0.59}}, "cell 2": {"from_its_crystal_eV": 1.41, "charge_correction_in_that_eV": 0.39, "film's_bonds_changed": "none", "neighbours_Å": "O 2.27, O 2.64", "guest's_Bader_charge_e": 0.86, "cell's_moment_μB": 1.0, "guest's_Hirshfeld_moment_μB": 0.72, "highest_filled_level": {"over_the_film's_valence_edge_eV": 1.28, "share_on_the_guest": 0.68}, "lowest_empty_level": {"over_the_film's_valence_edge_eV": 2.62, "share_on_the_guest": 0.65}}, "cell 3": {"from_its_crystal_eV": 1.34, "charge_correction_in_that_eV": 0.37, "film's_bonds_changed": {"broken": {"Si–O": 1}, "made": {"Si–O": 1}}, "neighbours_Å": "O 2.29, O 2.30, O 2.66, O 2.69", "guest's_Bader_charge_e": 0.88, "cell's_moment_μB": 1.0, "guest's_Hirshfeld_moment_μB": 0.59, "highest_filled_level": {"over_the_film's_valence_edge_eV": 2.87, "share_on_the_guest": 0.54}, "lowest_empty_level": {"over_the_film's_valence_edge_eV": 3.93, "share_on_the_guest": 0.48}}}}, "+2": {"mean_from_its_crystal_eV": {"r²SCAN": 2.21, "r²SCAN+rVV10": 2.01, "PBEsol": 2.45}, "mean_from_the_free_atom_eV": {"r²SCAN": 1.14, "r²SCAN+rVV10": 0.68, "PBEsol": 1.25, "HSE06": 0.96, "DD-PBE0": -0.01}, "r²SCAN_lowest_sites": {"cell 1": {"charge_correction_in_that_eV": 1.48, "film's_bonds_changed": {"broken": {"Si–O": 1}, "made": {"Si–O": 1}}, "neighbours_Å": "O 2.09, O 2.18, O 2.51, O 2.52", "guest's_Bader_charge_e": 1.44, "cell's_moment_μB": 0, "highest_filled_level": {"over_the_film's_valence_edge_eV": -1.4, "share_on_the_guest": 0.02}, "lowest_empty_level": {"over_the_film's_valence_edge_eV": 2.96, "share_on_the_guest": 0.42}}, "cell 2": {"from_its_crystal_eV": 2.66, "charge_correction_in_that_eV": 1.53, "film's_bonds_changed": "none", "neighbours_Å": "O 2.13, O 2.20, O 2.39, O 2.40", "guest's_Bader_charge_e": 1.46, "cell's_moment_μB": 0, "lowest_empty_level": {"over_the_film's_valence_edge_eV": 2.16, "share_on_the_guest": 0.52}, "atoms_within_3.6_Å_of_the_guest_xyz": "O -1.09 -0.47 -1.76; O 1.19 0.22 1.84; O -0.89 2.18 -0.42; O -1.71 -1.40 0.93; O -2.50 1.00 1.17; O 0.99 1.85 -2.16; O -0.39 -2.97 -0.63; Si -2.36 -0.35 2.04; Si -0.48 2.48 -1.99; O -1.14 -0.16 3.07; Si 0.44 -0.41 3.24; Si -1.84 -2.79 0.06; Si -2.29 2.40 0.46; P -1.93 0.19 -2.81; Si 2.79 0.81 1.86"}, "cell 3": {"from_its_crystal_eV": 1.49, "charge_correction_in_that_eV": 1.52, "film's_bonds_changed": {"broken": {"Si–O": 1}, "made": {"Si–O": 1}}, "neighbours_Å": "O 2.13, O 2.21, O 2.37, O 2.41", "guest's_Bader_charge_e": 1.48, "cell's_moment_μB": 0, "lowest_empty_level": {"over_the_film's_valence_edge_eV": 2.68, "share_on_the_guest": 0.46}}}}}, "doubts": ["Some of these results are doubtful; see the notes after them."], "notes_on_the_results": {"doubts": ["No lower charge than the stablest was tried."]}, "run_times": ["the guest's starting places, by geometry alone, 3 runs: 9 to 17 s each on 4 vCPUs (AMD EPYC 9755).", "relaxations with a learned potential, and not DFT, 18 runs (111 atoms): 5 to 26 s each on one shared H100.", "relaxations at each charge, in r²SCAN at the searches' cutoff, in our DFT code, 3 runs (111 atoms): 64 to 73 s each on one H100.", "single points in r²SCAN, then r²SCAN+rVV10, then PBEsol, with the search for lower states, in our DFT code, 12 runs (110 to 111 atoms): 50 to 232 s each on 8 vCPUs (AMD EPYC, AMD EPYC 9755).", "single points in HSE06, then DD-PBE0, with the search for lower states, in our DFT code, 3 runs (110 atoms): 14 to 17 s each on one H200.", "relaxations of the film with the guest taken out, in r²SCAN at the searches' cutoff, in our DFT code, 5 runs (110 atoms): 106 to 171 s each on 4 vCPUs (AMD EPYC 9755).", "single points in HSE06, then DD-PBE0, with the search for lower states, in our DFT code, 9 runs (111 atoms): 15 to 26 s each on one H100.", "relaxations at each charge, in r²SCAN at the searches' cutoff, in our DFT code, 3 runs (111 atoms): 39 to 117 s each on 4 vCPUs (AMD EPYC 9755).", "single points in r²SCAN, with the search for lower states, in our DFT code, 3 runs (110 atoms): 61 to 109 s each on 8 vCPUs (AMD EPYC 9755).", "the free atom in r²SCAN, in our DFT code (1 atoms): 21 s on 8 vCPUs (AMD EPYC).", "the free atom in r²SCAN+rVV10, in our DFT code (1 atoms): 33 s on 8 vCPUs (AMD EPYC).", "the free atom in PBEsol, in our DFT code (1 atoms): 8 s on 8 vCPUs (AMD EPYC).", "the free atom in HSE06, in our DFT code (1 atoms): 29 s on 8 vCPUs (AMD EPYC).", "the free atom in DD-PBE0, in our DFT code (1 atoms): 74 s on 8 vCPUs (AMD EPYC 9755).", "the guest's own crystal, relaxed in r²SCAN, in our DFT code (2 atoms): 21 s on 8 vCPUs (AMD EPYC).", "the guest's own crystal, relaxed in r²SCAN+rVV10, in our DFT code (2 atoms): 26 s on 8 vCPUs (AMD EPYC).", "the guest's own crystal, relaxed in PBEsol, in our DFT code (2 atoms): 16 s on 8 vCPUs (AMD EPYC)."]}